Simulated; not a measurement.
{"formula": "Ca2Zn3GaGe4", "space_group": "P-4m2", "property": "relaxed structure and formation energy", "method": {"name": "r²SCAN", "program": "dft", "known_error": "On alloys and other crystals with few anions or none in our tests, it missed measured formation enthalpies by 0.05 eV per atom and volumes by 1.5% on average. Its competing phases and elements may have used any of our builds. Put on one zero, their energies agreed within 0.13 meV per atom in nine of ten, but about one magnetic run in fifty ended in another state."}, "notes": ["A learned potential took the relaxation's first steps, and DFT finished it. No distortion of lower symmetry was looked for, except any that an order of spins or orbitals brings, so the crystal may be unstable against one.", "The hull is built from a list of measured and predicted phases of these elements, in the same method. Most of those were relaxed by a learned potential and then loosely by DFT, which in a few left the potential's cell as it was.", "The states at the Fermi level are averaged over about 0.1 eV.", "A label such as Zn1 counts that element's sites, in the structure's order.", "Our list of phases has no other structure of this formula, so none was compared."], "caution": "Some of these results are doubtful; see the notes after them.", "values": {"formation_energy_eV_per_atom": -0.341, "energy_above_hull_meV_per_atom": 59, "cohesive_energy_eV_per_atom": 3.03, "band_gap_eV": 0.0, "states_at_fermi_level_per_eV_per_atom": 0.15, "unenhanced_sommerfeld_coefficient_mJ_per_K2_per_mol_of_atoms": 0.36, "density_g_per_cm3": 5.39, "volume_Å3_per_atom": 19.62, "magnetic_order": "none", "dimensions_of_bonding": 3, "is_polar": false, "nearest_neighbours_Å": {"Zn–Ge": 2.42, "Ga–Ge": 2.59, "Ca–Zn": 3.29}, "neighbours": {"Ca": "6 Zn (4 at 3.29 and 2 at 3.44 Å), 8 Ge (4 at 3.32 and 4 at 3.33 Å) and 2 Ga at 3.44 Å", "Zn1": "4 Ge at 2.59 Å, 4 Ga at 3.08 Å and 4 Ca at 3.44 Å", "Zn2": "5 Ge (1 at 2.42 and 4 at 2.56 Å) and 4 Ca at 3.29 Å", "Ga": "4 Ge at 2.59 Å, 4 Zn at 3.08 Å and 4 Ca at 3.44 Å", "Ge1 and Ge2": "4 Zn at 2.56 Å, 4 Ge at 3.08 Å and 4 Ca at 3.33 Å [distorted cuboctahedron]", "Ge3": "3 Zn (1 at 2.42 and 2 at 2.59 Å), 2 Ga at 2.59 Å and 4 Ca at 3.32 Å"}, "lowest_mixture_of_other_formulas": [{"formula": "Ca2Zn6Ge3", "space_group": "P-62m", "share_of_atoms": 0.412, "formation_energy_eV_per_atom": -0.373, "structure_is_from": "OQMD"}, {"formula": "CaGa2Ge3", "space_group": "Cmc2_1", "share_of_atoms": 0.3, "formation_energy_eV_per_atom": -0.354, "structure_is_by_analogy": true}, {"formula": "CaZnGe", "space_group": "P6_3/mmc", "share_of_atoms": 0.225, "formation_energy_eV_per_atom": -0.624, "structure_is_from": "the Materials Project"}, {"formula": "Ge", "share_of_atoms": 0.062}], "energy_above_that_mixture_meV_per_atom": 59}, "structure": {"cell": {"a": 4.349, "c": 10.374}, "sites": [["Ca", "2g", 0, 0.5, 0.2569], ["Zn", "1a", 0, 0, 0], ["Zn", "2g", 0, 0.5, 0.6311], ["Ga", "1b", 0.5, 0.5, 0], ["Ge", "1c", 0.5, 0.5, 0.5], ["Ge", "1d", 0, 0, 0.5], ["Ge", "2g", 0, 0.5, 0.8645]], "relaxed_in": "r²SCAN", "before_relaxation": {"source": "a calculated one from the Alexandria database", "space_group": "P-4m2", "cell": {"a": 4.375, "c": 10.58}, "sites": [["Ca", "2g", 0, 0.5, 0.2529], ["Zn", "1a", 0, 0, 0], ["Zn", "2g", 0, 0.5, 0.6337], ["Ga", "1b", 0.5, 0.5, 0], ["Ge", "1c", 0.5, 0.5, 0.5], ["Ge", "1d", 0, 0, 0.5], ["Ge", "2g", 0, 0.5, 0.865]]}}, "notes_on_the_results": {"notes": ["In a separate calculation of its elastic constants at 0 K, a strain lowered the structure's energy, so it came out mechanically unstable. These values are for it undistorted.", "The formation energy is relative to fcc Ca, hcp Zn, α-Ga and diamond Ge.", "No lower state came from starting with parallel spins."]}, "run_times": {"relaxation_and_ground_state": ["The learned potential PET-MAD, first guess at the structure, which DFT may not use (10 atoms): 8 s on 4 vCPUs (AMD EPYC).", "r²SCAN single point, 5 runs (10 atoms): from 14 s (192 k-points, light settings) to 37 s (432 k-points) on 4 vCPUs, summing to 2.0 min.", "r²SCAN relaxation (10 atoms, 196 k-points, 5 steps): 10 s on 16 vCPUs (AMD EPYC).", "r²SCAN single point with band energies (10 atoms, 256 k-points, bands at 115 k-points): 14 s on 16 vCPUs (AMD EPYC).", "Together these used 15 vCPU-minutes."]}}